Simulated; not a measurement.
{"formula": "MgCd3Te4", "space_group": "I-42m", "property": "point defect", "of": {"defect": "interstitial H"}, "method": {"name": "r²SCAN+rVV10 supercell at one k-point, searched from several starting structures in PBEsol, corrected for its size, and set against HSE06's band edges", "program": "VASP 6.6.1, with our DFT code for the band edges and the permittivity, and pydefect 0.10.1 for the correction", "known_error": "Hydrogen's levels were 0.07 eV from measured ones on average in eight semiconductors; formation energies were 0.5 eV off for Schottky and Frenkel pairs, nearly all in halides, and a like calculation of neutral oxygen vacancies was 0.8 eV off."}, "notes": ["Charges from +1 to −1 were calculated, in a supercell of 48 atoms whose images lie 12.2 Å apart. There, at one mean-value k-point, away from Γ, VASP relaxed ten defect structures with PBEsol, and then, with r²SCAN+rVV10, the best at each charge that the defect held. A relaxation stops, often at its first step in the second functional, once it is predicted to gain under 4 meV more in the first or 8 meV in the second, and that gain is counted. One that runs out of steps may have up to 50 meV left. The size correction (after Kumagai and Oba) uses a static permittivity of 9.5.", "H₂ is taken as no richer than at 1000 K and 1 bar, and all else is at 0 K.", "Only its likeliest places were calculated, so a lower one may have been missed. Only the nearest neighbours are listed, so longer bonds may be left out.", "The remaining notes are on the crystal's structure and ground state.", "The gap in r²SCAN+rVV10 is typically 20 to 30% too narrow, by our tests.", "With spin–orbit coupling a gap in r²SCAN+rVV10 is usually too narrow, so it needn't be nearer the real one than the gap without."], "values": {"host_band_gap_eV": 2.01, "stable_charges": [1, -1], "transition_levels": [{"charges": "+1/-1", "above_valence_band_eV": 1.14, "below_conduction_band_eV": 0.87}], "formation_energy_with_fermi_level_at_valence_band_top_eV": {"+1": 1.07, "-1": 3.34}, "formation_energy_with_fermi_level_in_mid_gap_eV": 2.07, "growth_for_these_energies": {"favours_the_defect": "most", "chemical_potentials_from_elements_at_0_K_eV": {"H": -0.71}, "in_equilibrium_with": ["H₂ gas at 1000 K and 1 bar"]}}, "structure": {"cell": {"a": 6.497, "c": 12.993}, "sites": [["Mg", "2a", 0, 0, 0], ["Cd", "2b", 0, 0, 0.5], ["Cd", "4d", 0, 0.5, 0.25], ["Te", "8i", 0.2472, 0.2472, 0.1237]], "relaxed_in": "r²SCAN+rVV10", "starting_structure": "a calculated one from the Alexandria database"}, "ground_state": {"method": "r²SCAN+rVV10", "program": "our DFT code", "energy_above_hull_meV_per_atom": 2, "magnetic_order": "none"}, "notes_on_the_results": {"notes": ["Aligned by the mean electrostatic potential, HSE06's valence-band top lies 0.24 eV below r²SCAN+rVV10's, and its conduction-band bottom 0.14 eV above r²SCAN+rVV10's, whose gap is 1.63 eV with the supercell's settings. These values leave out spin–orbit coupling, which narrows the ground state's gap by 0.26 eV. Unless it is said below, a deep level stays put while those edges move, so its depth changes by that edge's shift.", "The level (+1/−1) takes more than one electron at once (negative U), and there the charge 0 lies 0.36 eV higher with its electron self-trapped (and its self-interaction taken out).", "At a charge of +1, it has 1 Te at 1.69 Å. At a charge of −1, it has 1 Cd at 1.90 Å and 1 Mg at 1.96 Å, and one Cd atom has moved 0.9 Å towards it.", "The following capture's numbers are only for information, and aren't settled, since one of its two states is never stable. At a charge of 0 the defect can capture a hole from the valence-band top, which frees 1.50 eV. The atoms then move, by 7.7 amu^½ Å in mass-weighted distance, and give 0.99 eV to phonons, so the emission peaks at 0.51 eV. Of that relaxation, 0.09 eV is the correction for the cell's size, mostly for the ions' polarisation beyond it. The motion and its forces are only those within the cell. By the forces that set off that motion, the phonons' mean energy is 52 meV, and so the Huang–Rhys factor is 19. That makes the band 0.54 eV wide at half its height in the cold, and 0.61 eV at 300 K. The two states' parabolas cross 0.07 eV up, which is the classical barrier to capture without light. Any error in HSE06's gap passes into these energies. This capture is at the level (+1/0), 1.50 eV above the valence-band top and 0.51 eV below the conduction-band bottom. That isn't among the levels above, since the state at a charge of 0 misses being stable by 0.36 eV where it comes nearest. In that state the electron traps itself. 29% of its orbital is on one Te, with 24% on one H, 19% in all on two more Te and 9% on one Cd, up to 4.8 Å away. The first Te's bond to H, of 1.69 Å, lengthens by 0.47 Å, its bond to Mg, of 2.91 Å, shortens by 0.06 Å, and its 2 bonds to Cd, of 2.92 Å, shorten by 0.07 Å. The Te moves 0.36 Å relative to those neighbours.", "With the Fermi level at the valence-band top, the formation energy is 2.56 eV at a charge of 0. By these runs that charge is never stable."]}, "run_times": {"this_property": ["Our DFT code, r²SCAN single point, 2 runs (8 atoms): 9 s (32 k-points) and 12 s (147 k-points) on 4 vCPUs (AMD EPYC).", "Our DFT code, r²SCAN single point with band energies, 3 runs (8 atoms): from 8 s (32 k-points, bands at 10 k-points) to 14 s (32 k-points, bands at 39 k-points) on 4 vCPUs (AMD EPYC), summing to 33 s.", "Our DFT code, HSE06 single point with band energies (8 atoms, 32 k-points, bands at 1 k-point): 45 s on 16 vCPUs (AMD EPYC).", "Our DFT code, r²SCAN DFPT Γ-point phonons, permittivity and Born charges with their ground state (8 atoms, 75 k-points, 7×7×7 k-mesh for the density and further k-points of its own for the field's response): 57 s on 16 vCPUs (AMD EPYC).", "pydefect, finite-size charge corrections, 18 runs: 2 to 4 s each on 4 vCPUs, summing to 45 s.", "Its runs, timed or not, include those on the perfect crystal, and any on an element, but not those behind its hull of competing phases."]}}